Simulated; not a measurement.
{"formula": "K2MnVF6", "space_group": "Fm-3m", "property": "refractive index and optical absorption", "method": {"name": "r²SCAN+U by independent particles, moved to HSE06's gap, without excitons, local fields, phonons or spin–orbit coupling", "program": "dft", "known_error": "We have no test on magnets, and in our tests on 54 other crystals with direct gaps over 1.2 eV, it missed the refractive index measured below the gap by 3% on average."}, "notes": ["In a magnet one shift for all transitions is crude, and those within an ion's own shell, which colour many such crystals, are missing.", "The onsets share the error of HSE06's gap. In our tests on 44 magnetic insulators of 3d metals, HSE06 missed the measured gap, mostly an edge of absorption, by 0.7 eV on average, and was usually too wide.", "The remaining notes are on the crystal's structure and ground state.", "In our tests on five chlorides and bromides, the gap in r²SCAN with a U was up to 1.5 eV too narrow. We have tested no fluoride, whose gap may be several eV too narrow.", "r²SCAN+U can choose the wrong magnetic order, or give one to a crystal that really has none."], "values": {"refractive_index_at_long_wavelengths": 1.49, "electronic_permittivity": 2.23, "refractive_index_at_589_nm": 1.51, "abbe_number": 54, "onset_of_direct_absorption_at_1_per_μm_eV": 4.52, "onset_above_band_gap_eV": 1.3, "onset_of_direct_absorption_at_10_per_μm_eV": 4.55, "direct_absorption_at_589_nm_per_μm": 0, "efficiency_of_an_ideal_solar_cell_0.5_μm_thick_by_direct_absorption_percent": 0.0}, "structure": {"cell": {"a": 8.321}, "sites": [["K", "8c", 0.25, 0.25, 0.25], ["Mn", "4a", 0, 0, 0], ["V", "4b", 0.5, 0.5, 0.5], ["F", "24e", 0.2516, 0, 0]], "relaxed_in": "r²SCAN+U (U = 1.7 eV on Mn and 1 eV on V)", "starting_structure": "a calculated one from the Alexandria database"}, "ground_state": {"method": "r²SCAN+U", "program": "dft", "energy_above_hull_meV_per_atom": 3, "magnetic_order": "ferrimagnetic"}, "notes_on_the_results": {"notes": ["Every transition is moved up by 0.88 eV, which makes the least direct gap 3.49 eV, as in HSE06. The band gap in HSE06 is 3.22 eV, and without a phonon or the flip of a spin nothing is absorbed between the two.", "The transition across r²SCAN+U's least direct gap, at Γ, is forbidden or nearly so: its Kane energy 2|p|²/m is under 0.01 eV. No transition at that point up to 3.0 eV higher has a mean Kane energy of 1 eV.", "Direct absorption that is under 1 per μm, but can still matter in a thick piece, begins at the least direct gap of 3.49 eV.", "Up to 10 eV, the mean ε₂, smoothed by 0.1 eV, has peaks of 1.1 at 4.6 eV, 0.93 at 8.4 eV and 0.98 at 9.2 eV."]}, "run_times": {"this_property": ["HSE06 single point (10 atoms, 4×4×4 k-mesh, spin-polarised): 27 s on 16 vCPUs (Intel Xeon).", "r²SCAN+U single point with independent-particle optics (10 atoms, 432 k-points, 87 bands, k·p interpolation between the k-points, spin-polarised): 59 s on 4 vCPUs (Intel Xeon).", "r²SCAN+U single point with independent-particle optics (10 atoms, 432 k-points, 1 k-point for the optics, 27 empty bands, spin-polarised): 15 s on 4 vCPUs (AMD EPYC).", "Together these used 12 vCPU-minutes."]}}